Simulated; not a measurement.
{"formula": "Tl(H2)(SH)", "space_group": "Pmc2_1", "property": "relaxed structure and formation energy", "method": {"name": "r²SCAN+rVV10", "program": "our DFT code", "known_error": "On layered crystals in our tests, it missed measured formation enthalpies by 0.08 eV per atom and volumes by 1.9% on average. Its competing phases and elements may have used any of our builds. Put on one zero, their energies agreed within 0.13 meV per atom in nine of ten, but about one magnetic run in fifty ended in another state."}, "notes": ["The values with spin–orbit coupling rest on a further run, with no atom moved. All the others leave it out. In our tests on six compounds, our DFT code and VASP differed by 0.01 eV per atom on average in the coupling's effect on the formation energy.", "The hull is built from a list of measured and predicted phases of these elements, in the same method. Most of those were relaxed by a learned potential and then loosely by DFT, which in a few left the potential's cell as it was.", "Without spin–orbit coupling, which lowers free atoms of Tl, Pb, Bi and Po, the cohesive energy is too high.", "The formation energy leaves out zero-point energy, which matters with so much hydrogen.", "A label such as H1 counts that element's sites, in the structure's order.", "The formation energy is relative to hcp Tl, H₂ molecules and orthorhombic S₈.", "Our list of phases has no other structure of this formula, so none was compared.", "The gap in r²SCAN+rVV10 is typically 20 to 30% too narrow, by our tests.", "With spin–orbit coupling a gap in r²SCAN+rVV10 is usually too narrow, so it needn't be nearer the real one than the gap without."], "values": {"formation_energy_eV_per_atom": -0.144, "energy_above_hull_meV_per_atom": 39, "cohesive_energy_eV_per_atom": 2.63, "band_gap_eV": 2.45, "gap_is_direct": false, "least_direct_gap_eV": 2.83, "density_g_per_cm3": 4.15, "volume_Å3_per_atom": 19.18, "magnetic_order": "none", "formation_energy_with_spin_orbit_eV_per_atom": -0.117, "band_gap_with_spin_orbit_eV": 1.92, "least_direct_gap_with_spin_orbit_eV": 2.34, "dimensions_of_bonding": 2, "is_polar": true, "nearest_neighbours_Å": {"H–H": 0.75, "H–S": 1.34, "Tl–S": 3.05}, "neighbours": {"Tl": "4 S (2 at 3.05 and 2 at 3.12 Å) [TlS₄, all to one side, with angles of 72, 81, 83 and 124°]", "H1": "1 S at 1.34 Å", "H2": "1 H at 0.75 Å", "H3": "1 H at 0.75 Å", "S": "1 H at 1.34 Å and 4 Tl (2 at 3.05 and 2 at 3.12 Å)"}, "lowest_mixture_of_other_formulas": [{"formula": "TlSH", "space_group": "Pbcm", "share_of_atoms": 0.6, "formation_energy_eV_per_atom": -0.302, "structure_is_from": "OQMD"}, {"formula": "H2", "space_group": "I4/mmm", "share_of_atoms": 0.4, "formation_energy_eV_per_atom": -0.004, "structure_is_from": "the Materials Project"}], "energy_above_that_mixture_meV_per_atom": 39}, "structure": {"cell": {"a": 4.031, "b": 6.631, "c": 7.175}, "sites": [["Tl", "2a", 0, 0.2176, 0], ["H", "2b", 0.5, 0.196, 0.4065], ["H", "2b", 0.5, 0.366, 0.6888], ["H", "2b", 0.5, 0.4763, 0.6669], ["S", "2b", 0.5, 0.0488, 0.2777]], "relaxed_in": "r²SCAN+rVV10", "before_relaxation": {"source": "a calculated one from the Alexandria database", "space_group": "Pmc2_1", "cell": {"a": 4.094, "b": 7.969, "c": 7.441}, "sites": [["Tl", "2a", 0, 0.1799, 0], ["H", "2b", 0.5, 0.1472, 0.3816], ["H", "2b", 0.5, 0.3678, 0.6494], ["H", "2b", 0.5, 0.4524, 0.6046], ["S", "2b", 0.5, 0.0216, 0.2599]]}}, "notes_on_the_results": {"notes": ["DFT reaches this structure both by itself and after a learned potential has taken the relaxation's first steps. No distortion of lower symmetry was looked for, except any that an order of spins or orbitals brings, so the crystal may be unstable against one.", "Through its 4 S, Tl shares edges with 4 Tl, and corners with 4 Tl (Tl–S–Tl 166°).", "The strongest bonds, judged by their lengths, form layers and separate H₂ groups, and the shortest contact between those is H–H at 2.32 Å.", "No moments survive from a start with parallel spins.", "The band gap is indirect, from the zone-boundary point k = (0, 0.5, 0) to the zone-boundary point k = (0.5, 0.5, 0). The least direct gap lies at a point near k = (0, 0.43, 0). Here k is in the reciprocal axes of the conventional cell."]}, "run_times": {"relaxation_and_ground_state": ["The learned potential PET-MAD, first guess at the structure, which DFT may not use (10 atoms): 15 s on 4 vCPUs (Intel Xeon).", "Our DFT code, r²SCAN+rVV10 single point, 3 runs (10 atoms): from 7 s (45 k-points) to 13 s (54 k-points, spin-polarised) on 4 vCPUs (AMD EPYC), summing to 32 s.", "Our DFT code, r²SCAN+rVV10 relaxation, 4 runs (10 atoms): from 10 s (54 k-points, 2 steps) to 40 s (54 k-points, 14 steps) on 4 vCPUs (AMD EPYC), summing to 92 s.", "Our DFT code, r²SCAN+rVV10 relaxation (10 atoms, 224 k-points, 2 steps): 5 s on 16 vCPUs (AMD EPYC).", "Our DFT code, r²SCAN+rVV10 single point with band energies (10 atoms, 54 k-points, bands at 88 k-points): 8 s on 16 vCPUs (AMD EPYC).", "Our DFT code, r²SCAN+rVV10 single point with band energies, 2 runs (10 atoms, 54 k-points): 10 s (bands at 7 k-points) and 13 s (bands at 27 k-points) on 4 vCPUs (AMD EPYC).", "Our DFT code, r²SCAN+rVV10+SOC single point with band energies, 2 runs (10 atoms, 45 k-points): 6 s (bands at 15 k-points) and 6 s (with a search for the band edges over many further k-points) on 16 vCPUs (AMD EPYC).", "Together these used 17 vCPU-minutes."]}}